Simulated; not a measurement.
{"material": "amorphous Ta₀.₈La₀.₂O₁.₉₇N₀.₂₂ on monolayer WSe₂", "family": "amorphous insulators on monolayer channels", "design": {"channel": "WSe2", "host": "Ta", "guest": "La", "share": 0.2, "nitrogen": 0.1}, "what": "one periodic stack of amorphous Ta₀.₈La₀.₂O₁.₉₇N₀.₂₂ and monolayer WSe₂, with two interfaces", "formula": "La7Ta29W12H8N8O75Se24", "method": "A stack is periodic, with one perfect trigonal prismatic sheet of 12 formula units between the two faces of a film of the insulator. The film was melted and quenched alone by the learned potential PET-MAD, with every mass set to 25 u, and four hydrogens on each face, which extra anions balance (two H₂O in an oxide). Restraints kept it within 21 Å, the anions apart, and each hydrogen on an anion near its face. That potential, with D3's dispersion, laid the sheet on the film and set the stack's height. Then r²SCAN+rVV10 relaxed its atoms for up to about eight steps at Γ, and r²SCAN at one other k-point lined up the sheet and the film's middle by the potentials at their atoms. The insulator's edges are medians over 6 cells of the glass alone, which PET-MAD quenched and r²SCAN relaxed. They are from PBE0 with 1/ε∞ of exact exchange, in one snapshot of PET-MAD's zero-point and 300 K vibrations. The sheet is cut from the 2H crystal, as r²SCAN+rVV10 relaxes that. Its edges are the free sheet's in HSE06, each moved as spin–orbit coupling moves r²SCAN's. The code is our DFT code, but for the crystal, the spin–orbit shifts and the glass's ε∞, which are VASP's.", "check_against_measurements": {"summary": "This method failed its check, against 20 barriers for holes by photoemission on MoS₂ and WS₂ of one or more layers. A change of insulator was 1.31 eV off (root mean square), where 0.5 was allowed and predicting no change gives 1.28. The values were 1.0 eV off, and the worst, one each of TiO₂ and ZnO, 2.5 eV. Three changes of channel on silica were 0.95 eV off, against 0.57. Six conduction edges by internal photoemission were from 0.4 eV too low to 1.4 eV too high. These figures are from before hydrogen was tethered to the anions in the melt. The channel's gap, which the barrier for electrons subtracts, is unchecked, as are the density, the permittivity and the bonds.", "properties": {}}, "caveats": ["The barriers rest on the dipoles of the film's faces, which the potential and the assumed amount of hydrogen set, and the standard errors leave that out. The potential feels no long-range field, and nothing keeps a film unpolarised. So a stack's barriers are for the film's middle, between faces whose own can differ by 2 eV. An insulator that is grown on a sheet may meet it quite differently, and its screening of the sheet's gap isn't included.", "A stack has a gap if r²SCAN gives it over 0.3 eV at its one k-point. The others are averaged in, and the mean is unsound if they are the majority.", "By our own rule, a cell is partly crystallised if its cations' strongest Bragg peak is over half a perfect crystal's. Glassy ones have 0.15 to 0.4 of it, and some lie between.", "The hybrid's gaps of these glasses can miss those of real films by about 2 eV either way. Silica's is 9.9 eV against a measured 8.9 (Afanas'ev and Stesmans, 2000).", "The quick quench leaves defects in some films, such as molecules of water, or silicon with under four anions."], "this_stack": {"electron_barrier_ev": 0.51, "hole_barrier_ev": 2.63, "r2scan_gap_at_one_k_point_ev": 1.978}, "mean_of_all_stacks": {"electron_barrier_ev": 0.647, "hole_barrier_ev": 2.483, "percent_with_a_gap": 100.0}, "partly_crystallised": false, "strongest_bragg_peak_of_the_cations": 0.161, "closest_pair_across_without_hydrogen": {"atoms": "Se–O", "angstrom": 3.15}, "hydrogens_on_no_anion": 0, "oxygens_with_two_or_more_hydrogens": 1, "quench_ps": 15.0, "structure_from_learned_potential": {"lattice_angstrom": [[11.424, 0.0, 0.0], [-5.712, 9.894, 0.0], [0.0, 0.0, 26.722]], "sites_fractional": [["W", 0.1554, 0.658, 0.0536], ["Se", 0.8228, 0.3251, 0.9918], ["Se", 0.8234, 0.3246, 0.1168], ["W", 0.3239, 0.9916, 0.0537], ["Se", 0.9887, 0.6576, 0.9917], ["Se", 0.9902, 0.6586, 0.1166], ["W", 0.1567, 0.1584, 0.0537], ["Se", 0.8224, 0.8241, 0.992], ["Se", 0.8231, 0.8258, 0.1163], ["W", 0.3229, 0.4918, 0.0542], ["Se", 0.9902, 0.1586, 0.9915], ["Se", 0.9899, 0.1585, 0.1154], ["W", 0.4897, 0.8249, 0.054], ["Se", 0.1569, 0.4915, 0.9916], ["Se", 0.1553, 0.492, 0.1157], ["W", 0.4901, 0.3243, 0.0545], ["Se", 0.1558, 0.9906, 0.9922], ["Se", 0.157, 0.9916, 0.1156], ["W", 0.6561, 0.6585, 0.0546], ["Se", 0.3243, 0.3255, 0.9919], ["Se", 0.3227, 0.3241, 0.116], ["W", 0.8228, 0.9916, 0.0537], ["Se", 0.4898, 0.6579, 0.9921], ["Se", 0.4888, 0.6585, 0.1166], ["W", 0.6572, 0.1586, 0.0543], ["Se", 0.3235, 0.8247, 0.9916], ["Se", 0.3219, 0.8243, 0.1155], ["W", 0.8237, 0.4913, 0.0546], ["Se", 0.491, 0.159, 0.9919], ["Se", 0.4896, 0.1571, 0.1164], ["W", 0.9888, 0.8239, 0.0542], ["Se", 0.6567, 0.4917, 0.9932], ["Se", 0.6564, 0.4916, 0.1168], ["W", 0.9891, 0.3254, 0.0538], ["Se", 0.6563, 0.9918, 0.9918], ["Se", 0.6564, 0.991, 0.1161], ["La", 0.7218, 0.1486, 0.4317], ["Ta", 0.8635, 0.4153, 0.3468], ["Ta", 0.4831, 0.9748, 0.2763], ["O", 0.6169, 0.3899, 0.5617], ["O", 0.0519, 0.0298, 0.3669], ["O", 0.7205, 0.3542, 0.3937], ["O", 0.4155, 0.3569, 0.4849], ["O", 0.6211, 0.4705, 0.8708], ["O", 0.6825, 0.4326, 0.7803], ["Ta", 0.1947, 0.2367, 0.363], ["N", 0.6396, 0.338, 0.6836], ["O", 0.1689, 0.2703, 0.7726], ["O", 0.8788, 0.5278, 0.5678], ["O", 0.7235, 0.7996, 0.6561], ["O", 0.6904, 0.3722, 0.3056], ["Ta", 0.7657, 0.4636, 0.5042], ["Ta", 0.0299, 0.9982, 0.2882], ["O", 0.6327, 0.534, 0.6394], ["O", 0.8045, 0.3055, 0.6219], ["O", 0.5159, 0.1137, 0.399], ["O", 0.2353, 0.7921, 0.7617], ["O", 0.7312, 0.2935, 0.4954], ["O", 0.4975, 0.0313, 0.5902], ["O", 0.2907, 0.8923, 0.2715], ["O", 0.9653, 0.562, 0.7686], ["Ta", 0.3669, 0.0785, 0.6154], ["Ta", 0.4945, 0.4881, 0.4285], ["Ta", 0.1426, 0.7419, 0.3039], ["O", 0.207, 0.4932, 0.604], ["O", 0.5463, 0.4345, 0.3721], ["O", 0.2686, 0.4559, 0.2186], ["O", 0.7881, 0.7223, 0.5711], ["O", 0.4753, 0.5316, 0.568], ["Ta", 0.1367, 0.4171, 0.4319], ["Ta", 0.6205, 0.8631, 0.6995], ["O", 0.1484, 0.8592, 0.4924], ["O", 0.3747, 0.0462, 0.6836], ["O", 0.8749, 0.0214, 0.2961], ["Ta", 0.0789, 0.6914, 0.7201], ["O", 0.1698, 0.3704, 0.3213], ["Ta", 0.8785, 0.2258, 0.6608], ["Ta", 0.167, 0.0116, 0.5226], ["N", 0.2922, 0.4012, 0.4087], ["Ta", 0.6323, 0.688, 0.5984], ["O", 0.6649, 0.522, 0.4667], ["O", 0.9012, 0.8409, 0.4396], ["O", 0.0221, 0.0044, 0.563], ["N", 0.8886, 0.5607, 0.6768], ["O", 0.382, 0.2845, 0.7399], ["O", 0.7656, 0.975, 0.4015], ["O", 0.355, 0.1368, 0.5405], ["O", 0.0634, 0.3342, 0.678], ["Ta", 0.376, 0.9745, 0.749], ["O", 0.2209, 0.6036, 0.4509], ["O", 0.4866, 0.1392, 0.2983], ["O", 0.1851, 0.1654, 0.292], ["O", 0.4911, 0.9118, 0.7168], ["O", 0.9406, 0.5636, 0.4752], ["O", 0.2168, 0.7715, 0.368], ["Ta", 0.4288, 0.3506, 0.553], ["Ta", 0.4987, 0.3797, 0.6834], ["Ta", 0.8401, 0.1647, 0.281], ["O", 0.3211, 0.1515, 0.887], ["O", 0.4152, 0.4833, 0.8194], ["La", 0.6573, 0.623, 0.8044], ["O", 0.8675, 0.0786, 0.4885], ["Ta", 0.7997, 0.4262, 0.7339], ["N", 0.0751, 0.3553, 0.4986], ["La", 0.4217, 0.7893, 0.4087], ["O", 0.6518, 0.8111, 0.7581], ["Ta", 0.1682, 0.2726, 0.634], ["O", 0.2767, 0.5591, 0.7373], ["O", 0.222, 0.2748, 0.564], ["O", 0.993, 0.2444, 0.2342], ["O", 0.8617, 0.8253, 0.8357], ["La", 0.4623, 0.2566, 0.8289], ["O", 0.3268, 0.7584, 0.5494], ["N", 0.1533, 0.6037, 0.2692], ["O", 0.6752, 0.0933, 0.2497], ["O", 0.4992, 0.0842, 0.7947], ["O", 0.3174, 0.4192, 0.6728], ["O", 0.8344, 0.2828, 0.7236], ["Ta", 0.0296, 0.1768, 0.5246], ["O", 0.2506, 0.0377, 0.7716], ["Ta", 0.1243, 0.4247, 0.2628], ["O", 0.5196, 0.66, 0.4254], ["O", 0.4734, 0.8664, 0.2185], ["O", 0.3406, 0.2024, 0.3711], ["O", 0.9805, 0.1981, 0.5998], ["O", 0.9237, 0.3722, 0.2833], ["O", 0.9548, 0.6062, 0.3398], ["La", 0.9621, 0.8835, 0.6363], ["La", 0.021, 0.7398, 0.4205], ["Ta", 0.285, 0.5808, 0.6637], ["O", 0.764, 0.041, 0.6774], ["O", 0.5226, 0.5333, 0.7285], ["Ta", 0.9283, 0.0103, 0.4258], ["N", 0.3894, 0.2617, 0.6267], ["O", 0.9721, 0.9875, 0.7648], ["O", 0.1944, 0.9441, 0.5994], ["O", 0.5294, 0.9442, 0.48], ["Ta", 0.1391, 0.103, 0.7447], ["O", 0.503, 0.8925, 0.3304], ["O", 0.0364, 0.2184, 0.402], ["O", 0.0377, 0.8387, 0.2949], ["O", 0.9941, 0.4242, 0.3934], ["Ta", 0.7596, 0.4576, 0.6258], ["Ta", 0.5274, 0.247, 0.3575], ["La", 0.1107, 0.5704, 0.5362], ["O", 0.0538, 0.8318, 0.7052], ["O", 0.1787, 0.667, 0.6672], ["O", 0.6074, 0.8305, 0.5667], ["Ta", 0.3348, 0.4371, 0.7584], ["N", 0.1202, 0.1145, 0.6717], ["N", 0.114, 0.1069, 0.4773], ["O", 0.7954, 0.1999, 0.3451], ["Ta", 0.4958, 0.8979, 0.5465], ["O", 0.0112, 0.9915, 0.2172], ["O", 0.4691, 0.7112, 0.6548], ["H", 0.3897, 0.7826, 0.2141], ["H", 0.0034, 0.0628, 0.2008], ["H", 0.6778, 0.3394, 0.2718], ["H", 0.284, 0.3861, 0.2057], ["H", 0.5982, 0.4817, 0.9046], ["H", 0.256, 0.0891, 0.9104], ["H", 0.9239, 0.8495, 0.8631], ["H", 0.908, 0.8975, 0.8081]]}, "structure_after_r2scan": {"lattice_angstrom": [[11.424, 0.0, 0.0], [-5.712, 9.894, 0.0], [0.0, 0.0, 26.722]], "sites_fractional": [["W", 0.1448, 0.6438, 0.0534], ["Se", 0.8117, 0.3104, 0.9916], ["Se", 0.8127, 0.31, 0.117], ["W", 0.3131, 0.9771, 0.0535], ["Se", 0.9775, 0.6429, 0.9913], ["Se", 0.9795, 0.6442, 0.1168], ["W", 0.1456, 0.1436, 0.0538], ["Se", 0.8113, 0.8093, 0.9915], ["Se", 0.8126, 0.8109, 0.1168], ["W", 0.312, 0.4774, 0.0545], ["Se", 0.9789, 0.1437, 0.9912], ["Se", 0.9786, 0.1438, 0.1157], ["W", 0.4788, 0.8104, 0.0542], ["Se", 0.1459, 0.4769, 0.9914], ["Se", 0.144, 0.4776, 0.1162], ["W", 0.4783, 0.3093, 0.0547], ["Se", 0.145, 0.9763, 0.9915], ["Se", 0.1465, 0.9765, 0.1159], ["W", 0.645, 0.6443, 0.0547], ["Se", 0.3131, 0.3115, 0.9919], ["Se", 0.3112, 0.3094, 0.1167], ["W", 0.812, 0.9766, 0.0537], ["Se", 0.4787, 0.6433, 0.9919], ["Se", 0.4783, 0.6443, 0.1172], ["W", 0.6459, 0.1436, 0.0544], ["Se", 0.3127, 0.8103, 0.9911], ["Se", 0.3108, 0.8098, 0.1159], ["W", 0.8128, 0.4769, 0.0546], ["Se", 0.4805, 0.1448, 0.9917], ["Se", 0.4786, 0.1421, 0.117], ["W", 0.9782, 0.8096, 0.054], ["Se", 0.6451, 0.4768, 0.9932], ["Se", 0.6456, 0.477, 0.1171], ["W", 0.9785, 0.3105, 0.0537], ["Se", 0.6453, 0.9771, 0.9916], ["Se", 0.6461, 0.9766, 0.1167], ["La", 0.7267, 0.157, 0.4322], ["Ta", 0.8654, 0.4173, 0.3458], ["Ta", 0.4828, 0.9761, 0.2745], ["O", 0.6261, 0.4081, 0.5615], ["O", 0.051, 0.0281, 0.3681], ["O", 0.7201, 0.3557, 0.3925], ["O", 0.4219, 0.3678, 0.4861], ["O", 0.6128, 0.4672, 0.8698], ["O", 0.6897, 0.4505, 0.778], ["Ta", 0.1961, 0.2342, 0.3638], ["N", 0.6529, 0.3527, 0.6812], ["O", 0.1701, 0.2548, 0.7696], ["O", 0.8898, 0.5396, 0.5672], ["O", 0.7364, 0.814, 0.6542], ["O", 0.6909, 0.3716, 0.3047], ["Ta", 0.7715, 0.4737, 0.5037], ["Ta", 0.0288, 0.9984, 0.2881], ["O", 0.6361, 0.5459, 0.6416], ["O", 0.8155, 0.3245, 0.6211], ["O", 0.5194, 0.1122, 0.3974], ["O", 0.242, 0.7992, 0.7627], ["O", 0.7385, 0.3038, 0.4956], ["O", 0.5094, 0.0423, 0.5891], ["O", 0.2894, 0.8917, 0.2699], ["O", 0.9765, 0.5729, 0.7663], ["Ta", 0.3779, 0.0864, 0.6149], ["Ta", 0.4961, 0.4904, 0.4268], ["Ta", 0.1441, 0.7449, 0.3039], ["O", 0.2074, 0.5017, 0.6048], ["O", 0.5456, 0.4336, 0.3706], ["O", 0.2711, 0.4563, 0.221], ["O", 0.7886, 0.7186, 0.571], ["O", 0.4766, 0.5394, 0.5694], ["Ta", 0.1392, 0.4204, 0.4307], ["Ta", 0.6282, 0.8693, 0.6985], ["O", 0.1569, 0.8706, 0.4908], ["O", 0.384, 0.0523, 0.6833], ["O", 0.8731, 0.0198, 0.2963], ["Ta", 0.0886, 0.706, 0.7195], ["O", 0.1681, 0.3704, 0.3237], ["Ta", 0.8787, 0.2362, 0.6608], ["Ta", 0.1763, 0.0207, 0.5227], ["N", 0.2946, 0.4022, 0.4087], ["Ta", 0.6356, 0.6962, 0.5984], ["O", 0.6695, 0.5256, 0.4641], ["O", 0.9019, 0.8466, 0.4428], ["O", 0.0285, 0.0103, 0.5629], ["N", 0.8981, 0.586, 0.6759], ["O", 0.3946, 0.2899, 0.7403], ["O", 0.7657, 0.9784, 0.4026], ["O", 0.3645, 0.1476, 0.5408], ["O", 0.0641, 0.3333, 0.6786], ["Ta", 0.3855, 0.9795, 0.7485], ["O", 0.225, 0.6067, 0.4496], ["O", 0.4844, 0.1397, 0.2974], ["O", 0.1847, 0.1662, 0.2935], ["O", 0.4916, 0.9077, 0.7165], ["O", 0.947, 0.5745, 0.4745], ["O", 0.2192, 0.7799, 0.368], ["Ta", 0.4321, 0.3595, 0.5541], ["Ta", 0.5057, 0.3873, 0.6841], ["Ta", 0.839, 0.1642, 0.2806], ["O", 0.3188, 0.1536, 0.8872], ["O", 0.4039, 0.4791, 0.819], ["La", 0.6446, 0.6256, 0.8065], ["O", 0.8722, 0.0854, 0.4891], ["Ta", 0.8077, 0.4436, 0.7325], ["N", 0.0821, 0.3618, 0.4982], ["La", 0.428, 0.7966, 0.4072], ["O", 0.6626, 0.8194, 0.757], ["Ta", 0.1637, 0.2685, 0.6359], ["O", 0.2692, 0.5515, 0.7359], ["O", 0.2266, 0.2804, 0.5661], ["O", 0.9941, 0.2449, 0.2351], ["O", 0.8508, 0.819, 0.8411], ["La", 0.4606, 0.2534, 0.8289], ["O", 0.3344, 0.7676, 0.5495], ["N", 0.1552, 0.6037, 0.2719], ["O", 0.6752, 0.0954, 0.2485], ["O", 0.5104, 0.0908, 0.7933], ["O", 0.3181, 0.4187, 0.6717], ["O", 0.8405, 0.2977, 0.723], ["Ta", 0.0346, 0.1844, 0.525], ["O", 0.2622, 0.0434, 0.7741], ["Ta", 0.1262, 0.4247, 0.2642], ["O", 0.5229, 0.6625, 0.4232], ["O", 0.4725, 0.8652, 0.2177], ["O", 0.3417, 0.2001, 0.3726], ["O", 0.9817, 0.2034, 0.5992], ["O", 0.924, 0.3731, 0.2827], ["O", 0.9575, 0.6084, 0.3409], ["La", 0.9696, 0.8768, 0.6333], ["La", 0.0226, 0.7487, 0.4195], ["Ta", 0.2912, 0.5862, 0.6636], ["O", 0.7615, 0.0511, 0.6769], ["O", 0.517, 0.5373, 0.7294], ["Ta", 0.9285, 0.0142, 0.4269], ["N", 0.4025, 0.2688, 0.6269], ["O", 0.9714, 0.979, 0.7704], ["O", 0.2045, 0.9511, 0.5982], ["O", 0.5355, 0.95, 0.4788], ["Ta", 0.1333, 0.0826, 0.7443], ["O", 0.5035, 0.8937, 0.3284], ["O", 0.0394, 0.2197, 0.4033], ["O", 0.0343, 0.8378, 0.2948], ["O", 0.9922, 0.4223, 0.3938], ["Ta", 0.7678, 0.4769, 0.6243], ["Ta", 0.5291, 0.2467, 0.3567], ["La", 0.1189, 0.5765, 0.5345], ["O", 0.0762, 0.8586, 0.7074], ["O", 0.1906, 0.6796, 0.6683], ["O", 0.6153, 0.8384, 0.5657], ["Ta", 0.3281, 0.4296, 0.7574], ["N", 0.1154, 0.1087, 0.6713], ["N", 0.1218, 0.1167, 0.4782], ["O", 0.7965, 0.2013, 0.3448], ["Ta", 0.5036, 0.9061, 0.5455], ["O", 0.0185, 0.9983, 0.2173], ["O", 0.4791, 0.7128, 0.6546], ["H", 0.3893, 0.7797, 0.215], ["H", 0.016, 0.0737, 0.2017], ["H", 0.6772, 0.3406, 0.2705], ["H", 0.2892, 0.3892, 0.2069], ["H", 0.5938, 0.4743, 0.9046], ["H", 0.2426, 0.0891, 0.9064], ["H", 0.9078, 0.837, 0.8699], ["H", 0.9033, 0.8921, 0.8145]]}, "definitions": "The barrier for holes is the channel's valence edge less the insulator's, and that for electrons is the insulator's conduction edge less the channel's. By our own rule, the glass's valence edge passes over one filled level for every 20 anions, which in oxides usually puts it 0.2 to 0.7 eV under the highest, and with nitrogen can put it further. Its conduction edge passes over up to as many empty levels that are spread over fewer than ten atoms.", "run_times": ["r²SCAN and HSE06 on the channel in our DFT code, 2 runs (3 to 12 atoms): 24 to 45 s each on 16 vCPUs (AMD EPYC, Intel Xeon).", "melt, quench and vibrations of the glass with PET-MAD, 6 runs (96 atoms): 2,032 to 2,554 s each on 4 vCPUs (AMD EPYC).", "r²SCAN relaxation of the glass in our DFT code, 6 runs (96 atoms): 201 to 747 s each on 16 vCPUs (AMD EPYC, Intel Xeon).", "levels of the glass in our DFT code, once with HSE06 and twice with dielectric-dependent PBE0, 6 runs (96 atoms): 239 to 379 s each on 16 vCPUs (AMD EPYC, Intel Xeon).", "melt and quench of the film with PET-MAD, 16 runs (127 atoms): 1,803 to 2,802 s each on 4 vCPUs (AMD EPYC).", "relaxation of the sheet on the film with PET-MAD and D3, 16 runs (163 atoms): 360 to 1,049 s each on 4 vCPUs (AMD EPYC).", "r²SCAN+rVV10 relaxation of the stack in our DFT code, 16 runs (163 atoms): 88 to 225 s each on 16 vCPUs (AMD EPYC, Intel Xeon)."]}